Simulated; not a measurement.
{"property": "binding energies and charge levels of a defect pair", "host": "wurtzite AlN", "formula": "AlN", "space_group": "P6_3mc", "defect": "Be on a site of Al next to Zr on a site of Al", "symbol": "Be_Al–Zr_Al", "method": "The defects' values and the gaps are calculated by DFT, and not measured. The main ones are the hybrid HSE06's, with PBE0's and r²SCAN's beside them where those were obtained. The program is the DFT code, a plane-wave PAW code, at 420 eV, with one mean-value k-point in each supercell. In every functional the cell is held at r²SCAN's lattice, and the host's sites and the distances between them are r²SCAN's. At each charge r²SCAN relaxed many starts in the small cell (sites, bonds made or broken, spins and random moves), and the best of those in the main cell. HSE06 then relaxed the best few at the charges that might be stable, with further starts where a carrier might settle on one atom. PBE0, whose gap is wider, relaxed HSE06's lowest states again. Charged cells have Kumagai and Oba's correction (Phys. Rev. B 89, 195205), by our own code, with the static permittivity. Band edges are the perfect crystal's in the same functional, a hybrid's from a coarse mesh plus r²SCAN's change to a fine one, and they aren't shifted to the measured gap. As a check of the size, r²SCAN's lowest structures were relaxed again in the large cell. There is no spin–orbit coupling, dispersion term or vibrational energy. Each run's spin is collinear and fixed. Open shells with no net spin were tried only on dangling bonds in a covalent crystal, or where some moments had turned over by themselves. Holes on separate anions were mostly tried only with parallel spins, so their net spin is undecided.", "known_error": "Against 60 measured levels of pairs, most of them in Si and none a deep one in an oxide, this method's HSE06 missed by 0.09 eV on average and by at most 0.42, so close levels or spins may be in the wrong order, and 14 of the 60 came out metastable or at or beyond a band's edge. Against 18 measured binding energies HSE06 missed by 0.21 eV on average and by at most 0.74, nearly always binding too strongly. Other functionals' values weren't checked against measurements. Levels in wide-gap oxides and nitrides are probably less sure, since they move with the share of exact exchange. The large cell moved about 95% of r²SCAN's levels and bindings by 0.09 eV or less, though it tends to move a layered host's further. Searching 61 defects again, with three times the random moves, found a lower state in HSE06 for 5 of them, by 0.2 to 0.5 eV, and at 7 of 183 stable charges.", "definitions": "The two parts are nearest neighbours of their kinds of site, and an interstitial lies beside its partner or on an atom beside it. A binding energy is the separate parts' energy less the pair's, so it's positive where they attract. At a fixed charge the parts share it in the cheapest way that their counted states allow, which may leave a hole (h⁺) or an electron (e⁻) to the crystal. At a given Fermi level each has its own stable charge, and electrons come and go at that level. A neutral defect is the lowest of its neutral state and its charged ones with their carriers given to the crystal, at the band's edge or self-trapped. Each charge has the lowest sites, shape and spin that were found for it, so a level may join states on unlike sites. Levels are thermodynamic. Stable charges, structures and unlabelled values are HSE06's. A level at or just beyond an edge is of a localised state, and may lie inside the real gap, above all where HSE06's is too narrow. Another functional's values are for the same charges, from its own valence band, and may lie outside its own gap. They're left out where no such state was obtained in it, or its lowest isn't counted. A state isn't counted if a carrier has over 30% of its weight spread on the far half of the atoms, so shallow, hydrogen-like levels are missing, and such a donor or acceptor shows as charged across the gap. Nor is one in which the host breaks down at an extreme charge, by joining its anions with more holes than the parts bring or by further atoms leaving their sites, though most that have a milder charge's shape do count, as do most pairs with v_O at +2. Such states weren't searched in full. A state's energy is its cell's less the perfect cell's, with its electrons exchanged at the valence band's top and no reservoir for its atoms. Its nearest atoms are in Å from its middle. An atom's moment is the spin in its share of the cell, which can be a neighbour's dangling bond's. A small v is a vacancy.", "notes_with_values_in_HSE06_unless_they_name_another_method": [], "band_gap_eV": {"HSE06": 5.6, "PBE0": 6.32, "r2SCAN": 4.88}, "binding_energies": {"at_fixed_charge": [{"reaction": "Be_Al(0) + Zr_Al(+1) → Be_Al–Zr_Al(+1)", "binding_eV": {"HSE06": 0.2, "PBE0": 0.2, "r2SCAN": 0.2, "r2SCAN_in_the_large_cell": 0.18}}, {"reaction": "Be_Al(-1) + Zr_Al(+1) → Be_Al–Zr_Al(0)", "binding_eV": {"HSE06": 0.76, "PBE0": 0.76, "r2SCAN": 0.76, "r2SCAN_in_the_large_cell": 0.73}}, {"reaction": "Be_Al(-1) + Zr_Al(0) → Be_Al–Zr_Al(-1)", "binding_eV": {"HSE06": 0.34, "PBE0": 0.34, "r2SCAN": 0.33, "r2SCAN_in_the_large_cell": 0.32}}], "by_fermi_level_in_HSE06": [{"fermi_level": "the valence band's top", "reaction": "Be_Al(0) + Zr_Al(+1) → Be_Al–Zr_Al(+1)", "binding_eV": {"HSE06": 0.2}}, {"fermi_level": "mid-gap", "reaction": "Be_Al(-1) + Zr_Al(+1) → Be_Al–Zr_Al(0)", "binding_eV": {"HSE06": 0.76}}, {"fermi_level": "the conduction band's bottom", "reaction": "Be_Al(-1) + Zr_Al(-1) → Be_Al–Zr_Al(-1) + e⁻", "binding_eV": {"HSE06": -0.02}}], "between_neutral_defects_in_HSE06": {"binding_eV": {"HSE06": 4.34}, "with_their_carriers_in_the_crystal": []}, "further_apart_in_r2SCAN": {"charge": 0, "about": "Some pairings beyond nearest neighbours, on the nearest pair's kinds of site, each relaxed once at its spin, with no search. A negative energy means that it's bound more strongly.", "pairings": [{"sites_apart_Å": 4.37, "energy_above_the_nearest_pair_eV": {"r2SCAN": 0.31}}, {"sites_apart_Å": 4.37, "energy_above_the_nearest_pair_eV": {"r2SCAN": 0.32}}, {"sites_apart_Å": 4.37, "energy_above_the_nearest_pair_eV": {"r2SCAN": 0.33}}]}}, "stable_charges_in_HSE06": [1, 0, -1], "charge_transition_levels": [{"transition": "(+1/0)", "above_valence_band_eV": {"HSE06": 0.45, "PBE0": 0.83, "r2SCAN": -0.04, "r2SCAN_in_the_large_cell": -0.04}, "below_conduction_band_in_HSE06_eV": 5.15}, {"transition": "(0/-1)", "above_valence_band_eV": {"HSE06": 5.02, "PBE0": 5.4, "r2SCAN": 4.5, "r2SCAN_in_the_large_cell": 4.48}, "below_conduction_band_in_HSE06_eV": 0.58}], "levels_at_or_just_beyond_an_edge_in_HSE06": [{"transition": "(-1/-2)", "above_valence_band_eV": {"HSE06": 5.89, "r2SCAN": 5.26}, "below_conduction_band_in_HSE06_eV": -0.29}], "parts_alone": {"Be_Al": {"stable_charges_in_HSE06": [0, -1], "charge_transition_levels": [{"transition": "(0/-1)", "above_valence_band_eV": {"HSE06": 1.01, "PBE0": 1.39, "r2SCAN": 0.52, "r2SCAN_in_the_large_cell": 0.52}, "below_conduction_band_in_HSE06_eV": 4.58}]}, "Zr_Al": {"stable_charges_in_HSE06": [1, 0, -1], "charge_transition_levels": [{"transition": "(+1/0)", "above_valence_band_eV": {"HSE06": 4.59, "PBE0": 4.97, "r2SCAN": 4.07, "r2SCAN_in_the_large_cell": 4.07}, "below_conduction_band_in_HSE06_eV": 1.01}, {"transition": "(0/-1)", "above_valence_band_eV": {"HSE06": 5.25, "PBE0": 5.64, "r2SCAN": 4.66, "r2SCAN_in_the_large_cell": 4.64}, "below_conduction_band_in_HSE06_eV": 0.35}]}}, "states": [{"method": "HSE06", "charge": 2, "stable_for_fermi_levels_eV": null, "net_spin_μB": 0, "structure": "One Be lies 0.46 Å from a 4-fold site of Al, with 3 N at 1.68 to 1.72 Å. One Zr lies on a 4-fold site of Al, with 5 N at 2.03 to 2.89 Å. Those two atoms are 3.14 Å apart.", "energy_eV": {"HSE06": -3200.821}, "of_which_Kumagai_Oba_correction_eV": 0.895}, {"method": "HSE06", "charge": 1, "stable_for_fermi_levels_eV": [0.0, 0.45], "net_spin_μB": 1, "structure": "One Be lies 0.46 Å from a 4-fold site of Al, with 3 N at 1.68 to 1.72 Å. One Zr lies on a 4-fold site of Al, with 5 N at 2.02 to 2.90 Å. Those two atoms are 3.15 Å apart. Its largest moments, in μB, are 0.77 on N.", "energy_eV": {"HSE06": -3201.774}, "of_which_Kumagai_Oba_correction_eV": 0.285, "nearest_atoms": ["Be -1.56 0.00 -0.18", "Zr 1.56 0.00 0.18", "N -3.00 -0.86 -0.32", "N -0.14 -0.94 -0.37", "N -1.48 1.71 -0.31", "N 1.62 1.95 -0.37", "N 3.29 -0.96 -0.36", "N 1.62 0.00 2.25", "N -1.48 0.00 2.43"], "next_state_found": {"method": "HSE06", "higher_by_eV": {"HSE06": 0.07}, "net_spin_μB": 1, "structure": "One Zr lies on a 4-fold site of Al, with 5 N at 2.03 to 2.89 Å. One Be lies 0.46 Å from a 4-fold site of Al, with 3 N at 1.67 to 1.71 Å. Those two atoms are 3.17 Å apart. Its largest moments, in μB, are 0.79 on N."}}, {"method": "HSE06", "charge": 0, "stable_for_fermi_levels_eV": [0.45, 5.02], "net_spin_μB": 0, "structure": "One Be lies on a 4-fold site of Al, with 4 N at 1.78 to 1.92 Å. One Zr lies on a 4-fold site of Al, with 5 N at 2.00 to 2.75 Å. Those two atoms are 2.96 Å apart.", "energy_eV": {"HSE06": -3201.321}, "of_which_Kumagai_Oba_correction_eV": 0, "nearest_atoms": ["Be 0.00 0.93 -1.15", "Zr 0.00 -0.93 1.15", "N 1.51 1.70 -1.71", "N -1.51 1.70 -1.71", "N 0.00 1.01 0.68", "N 0.00 -0.94 -1.59", "N 1.71 -1.95 0.70", "N -1.71 -1.95 0.70", "N 0.00 -0.97 3.26"], "next_state_found": {"method": "HSE06", "higher_by_eV": {"HSE06": 0.07}, "net_spin_μB": 0, "structure": "One Be lies on a 4-fold site of Al, with 4 N at 1.78 to 1.86 Å. One Zr lies on a 4-fold site of Al, with 5 N at 2.00 to 2.91 Å. Those two atoms are 3.13 Å apart."}}, {"method": "HSE06", "charge": -1, "stable_for_fermi_levels_eV": [5.02, 5.6], "net_spin_μB": 1, "structure": "One Be lies on a 4-fold site of Al, with 4 N at 1.78 to 1.97 Å. One Zr lies 0.36 Å from a 4-fold site of Al, with 5 N at 2.00 to 2.59 Å. Those two atoms are 2.82 Å apart. Its largest moments, in μB, are 0.60 on Zr.", "energy_eV": {"HSE06": -3196.304}, "of_which_Kumagai_Oba_correction_eV": 0.109, "nearest_atoms": ["Be 0.79 -0.46 -1.08", "Zr -0.79 0.46 1.08", "N 2.18 0.48 -1.65", "N 0.68 -2.14 -1.65", "N 0.91 -0.53 0.70", "N -0.88 0.51 -1.51", "N -2.66 -0.49 0.76", "N -0.91 2.56 0.76", "N -0.88 0.51 3.37"], "next_state_found": {"method": "HSE06", "higher_by_eV": {"HSE06": 0.14}, "net_spin_μB": 1, "structure": "One Be lies on a 4-fold site of Al, with 4 N at 1.79 to 1.87 Å. One Zr lies on a 4-fold site of Al, with 5 N at 2.01 to 2.75 Å. Those two atoms are 3.08 Å apart. Its largest moments, in μB, are 0.60 on Zr."}}, {"method": "HSE06", "charge": -2, "stable_for_fermi_levels_eV": null, "net_spin_μB": 2, "structure": "One Zr lies 0.35 Å from a 4-fold site of Al, with 5 N at 2.09 to 2.63 Å. One Be lies on a 4-fold site of Al, with 4 N at 1.69 to 2.03 Å. Those two atoms are 2.86 Å apart. Its largest moments, in μB, are 1.03 on Zr and 0.11 on N.", "energy_eV": {"HSE06": -3190.416}, "of_which_Kumagai_Oba_correction_eV": 0.604}], "search": {"charges_tried": [-2, -1, 0, 1, 2, 3, 4], "r2SCAN_relaxations_in_the_small_cell": 431, "r2SCAN_relaxations_in_the_main_cell": 45, "HSE06_relaxations": 19}, "host_crystal": {"lattice": "relaxed in r²SCAN", "primitive_cell_Å": ["3.1066 0.0000 0.0000", "-1.5533 2.6904 0.0000", "0.0000 0.0000 4.9785"], "atoms_Å": ["Al 0.0000 1.7936 0.0010", "Al 1.5533 0.8968 2.4902", "N 0.0000 1.7936 1.9008", "N 1.5533 0.8968 4.3900"], "static_permittivity_in_r2SCAN_xx_yy_zz": [7.7, 7.7, 9.1], "supercells": {"small": {"atoms": 72, "nearest_image_Å": 9.6}, "main": {"atoms": 160, "nearest_image_Å": 12.4, "matrix": [[-4, 0, 0], [1, -2, 2], [2, 5, 0]], "k_point": [0.188, 0.145, 0.25]}, "large": {"atoms": 320, "nearest_image_Å": 15.9}}}, "run_times": ["search of many r²SCAN relaxations, four at a time, in the small cell, 11 runs (72 atoms): 432 to 1,106 s each on 16 vCPUs (AMD EPYC).", "r²SCAN relaxation, in the main cell, 49 runs: 26 to 177 s each on 8 vCPUs (AMD EPYC).", "HSE06 band edges, in the primitive cell (4 atoms): 8 s on 32 vCPUs (AMD EPYC).", "r²SCAN band edges, in the primitive cell, 2 runs (4 atoms): 6 to 10 s each on 32 vCPUs (AMD EPYC).", "HSE06 relaxation, in the main cell, 20 runs: 5 to 14 s each on one H100.", "r²SCAN relaxation, in the large cell: 29 s on 32 vCPUs (AMD EPYC).", "r²SCAN relaxation, in the large cell, 3 runs: 5 to 7 s each on one H100.", "PBE0 relaxation, in the main cell, 4 runs: 4 to 9 s each on one H100.", "PBE0 band edges, in the primitive cell (4 atoms): 9 s on 32 vCPUs (AMD EPYC)."]}